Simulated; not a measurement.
{"formula": "MgGa2Te3Se", "space_group": "P1", "property": "Pockels effect", "method": {"name": "r²SCAN perturbation theory for χ⁽²⁾, the Raman tensors and the Born charges, and r²SCAN+rVV10 finite displacements for the vibrations at Γ, in a clamped cell at 0 K and at low optical frequency", "program": "The DFT code, with our own scripts for combining those by Veithen, Gonze and Ghosez's formula", "known_error": "In our tests on ten bulk crystals with gaps over 1.5 eV in r²SCAN, a main entry was typically 16% from the measured one and 0.6 to 1.3 times it, but three or four times off against films of AlN and GaN, and other entries were rougher."}, "notes": ["r is in Voigt's notation, with x along a and y in the plane of a and b. Symmetry gives the entries that aren't listed, and all change sign in the inverted crystal.", "Each largest value is over all polarisations of the light and directions of the field. The field's sense, which isn't given, is the one that makes r positive, and its parts' signs follow that.", "A field E changes the refractive index n by −n³rE/2.", "The electrons' and the ions' parts are given for the six largest entries only.", "The values leave out spin–orbit coupling.", "The remaining notes are on the crystal's structure and ground state.", "The gap in r²SCAN+rVV10 is typically 20 to 30% too narrow, by our tests.", "With spin–orbit coupling a gap in r²SCAN+rVV10 is usually too narrow, so it needn't be nearer the real one than the gap without."], "structure": {"cell": {"a": 6.035, "b": 6.106, "c": 7.112, "alpha": 115.06, "beta": 113.86, "gamma": 91.01}, "sites": [["Mg", "1a", 0, 0, 0], ["Ga", "1a", 0.5273, 0.5286, 0.0087], ["Ga", "1a", 0.7612, 0.2862, 0.5197], ["Te", "1a", 0.1496, 0.1425, 0.7354], ["Te", "1a", 0.4024, 0.8855, 0.2875], ["Te", "1a", 0.9106, 0.4336, 0.2848], ["Se", "1a", 0.621, 0.6266, 0.7463]], "relaxed_in": "r²SCAN+rVV10", "starting_structure": "a calculated one from the Open Quantum Materials Database"}, "values": {"largest_r_pm_per_V": 6.53, "largest_n3r_pm_per_V": 134, "largest_n3r_over_the_permittivity_along_the_field_pm_per_V": 13.2, "of_the_largest_r": {"light_polarised": "at θ = 54° from z and φ = 148° from x", "field": "at θ = 60° from z and φ = 141° from x", "electrons_part_pm_per_V": 5.78, "ions_part_pm_per_V": 0.75, "clamped_permittivity_along_the_field": 10.1, "vibrations_that_give_most": [{"frequency_cm-1": 65, "part_pm_per_V": 0.65, "kinetic_energy": "65% on Te, 15% on Se and 15% on Ga"}, {"frequency_cm-1": 199, "part_pm_per_V": -0.28, "kinetic_energy": "65% on Ga and 34% on Te"}, {"frequency_cm-1": 85, "part_pm_per_V": 0.25, "kinetic_energy": "58% on Te, 21% on Ga, 10% on Se and 10% on Mg"}]}, "r_pm_per_V": {"r41": 4.71, "r52": 4.69, "r63": 4.41, "r23": 1.45, "r51": -1.4, "r13": -1.27, "r42": 0.95, "r53": 0.85, "r11": 0.77, "r31": 0.74, "r22": 0.73, "r43": 0.66, "r12": -0.62, "r61": -0.4, "r32": 0.38, "r62": 0.3, "r21": 0.21, "r33": -0.13}, "electrons_parts_pm_per_V": {"r41": 4.25, "r52": 4.18, "r63": 4.44, "r23": 1.18, "r51": -1.04, "r13": -1.14}, "ions_parts_pm_per_V": {"r41": 0.46, "r52": 0.52, "r63": -0.03, "r23": 0.27, "r51": -0.36, "r13": -0.12}, "refractive_indices_for_light_polarised": {"at θ = 71° from z and φ = −61° from x": 2.654, "at θ = 85° from z and φ = 30° from x": 2.702, "at θ = 20° from z and φ = 134° from x": 2.766}}, "ground_state": {"method": "r²SCAN+rVV10", "program": "dft", "energy_above_hull_meV_per_atom": 43, "magnetic_order": "none"}, "notes_on_the_results": {"notes": ["The electrons' response keeps r²SCAN's own gap, which is about 1.9 eV on its k-mesh, though a mesh can miss the band edges. The cell is clamped, as above its acoustic resonances, so the part that a piezoelectric strain adds is left out.", "The product n³r is largest for about the same light and field as r.", "The ratio of n³r to the clamped permittivity along the field is largest for about the same light and field as r."]}, "run_times": {"this_property": ["r²SCAN DFPT Raman tensors and χ⁽²⁾ with their ground state (7 atoms, 4×4×4 k-mesh, 336-point k-mesh for the density and further k-points of its own for the field's response): 12 min on 16 vCPUs (Intel Xeon).", "r²SCAN+rVV10 finite-difference Γ-point phonons with their ground state (7 atoms, 96 k-points): 4.1 min on 16 vCPUs (Intel Xeon).", "r²SCAN DFPT permittivity and Born charges with their ground state (7 atoms, 96 k-points, 180-point k-mesh for the density and further k-points of its own for the field's response): 2.5 min on 16 vCPUs (Intel Xeon).", "Together these used 5.0 vCPU-hours."]}}